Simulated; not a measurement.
{"material": "PbBi₂Te₄ on ZrSeS", "family": "stacked monolayers of unlike semiconductors", "design": {"first": "ZrSeS", "second": "PbBi2Te4"}, "what": "The band offsets of one monolayer on another. The barrier for an electron is the second sheet's conduction edge less the first's, and for a hole the first's valence edge less the second's. Where a sheet's two faces are of different elements, the one named last faces the other sheet. A polar sheet's free structure may be given either way up. No sheet's stability was tested. Structures are Cartesian, in Å.", "method": "The programs are VASP 6.6.1 (our patched build r9) and our DFT code, both without spin polarisation. Each free sheet is relaxed in r²SCAN+rVV10 in VASP, within its structure type, after a rough relaxation in PBEsol. Its band edges against the vacuum are from HSE06 in VASP, plus a shift by spin–orbit coupling. Its r²SCAN edges, which are given for comparison, are also VASP's, without the coupling. For ZrSeS, the spin–orbit shift is from r²SCAN in VASP. The rise in the vacuum level across ZrSeS is from HSE06 in VASP, without the coupling. For PbBi₂Te₄, the spin–orbit shift is the difference between HSE06's bands with and without the coupling, in our DFT code. That sheet's bands are then interpolated onto a finer k-mesh, with the help of r²SCAN's bands with the coupling, also from our DFT code. A slightly strained common cell gives the spacing, the binding and the dipole that joining makes, which is added to the offsets. The stack is relaxed in r²SCAN+rVV10 in VASP, with no dipole correction. Its binding and dipole are from single points in r²SCAN+rVV10 in our DFT code, with a dipole correction and without spin–orbit coupling. The common cell stands for a twisted or incommensurate stack, on which the spacing and binding depend. The sheets' mixing of states and screening of each other are left out, as are excitons, and an alloy is one ordered cell. The check against measurements used only VASP, with spin–orbit shifts from r²SCAN, so the steps in our DFT code are untested against measurement.", "check_against_measurements": {"summary": "No barrier for electrons was scored against a measurement in this family. Five between dichalcogenides of Mo, W or Pt were missed by 0.07 eV on average (Baranowski 2017, Li 2021, Catanzaro 2023, Zhao 2024, Zhang 2025). The one that was found for another sheet, from MoS₂ into BN, is converted from two measurements for holes that disagree (Xing 2020, Huberich 2026), and the calculation is 1.3 eV under their mean. The barrier for holes failed its check, mostly through doubtful measurements that it missed by up to 2.8 eV, as from WSe₂ into SnS₂ (Zribi 2019). It was 0.4 to 0.5 eV too small into BN from three dichalcogenides (Ulstrup 2019, Sushko 2020, Magorrian 2022), and 0.4 too large from MoSe₂ into PbI₂ (Xiao 2020). From WS₂ into GaS it is 0.97 eV, against 0.58 for stoichiometric GaS and 0.92 for a sulphur-poor film (Lu 2021). The least change below is a guess from those misses. No binding energy was checked.", "properties": {"barrier for electrons": {"bar": "unchecked", "least_change_taken_as_resolved": "0.6 eV"}}, "failed": {"barrier for holes": "an error in a change of 1.12 eV, against a bar of 0.35 and 1.07 for predicting no change, mostly through three doubtful measurements among nine"}}, "caution": "Some of these results are doubtful; see the notes after them.", "first": {"name": "ZrSeS", "formula": "ZrSeS", "structure_type": "octahedra, like CdI₂", "edges_against_the_facing_vacuum_eV": {"r2SCAN": {"valence": -6.17, "conduction": -5.092}, "HSE06": {"valence": -6.421, "conduction": -4.932}, "HSE06_with_spin_orbit_shift": {"valence": -6.305, "conduction": -4.929}}, "edges_in_this_cell's_zone": ["Γ", "M"], "gap_eV": 1.376, "least_direct_gap_eV": 1.981, "vacuum_rise_from_far_to_facing_side_eV": -0.084, "before_relaxing": {"symbols": ["S", "Zr", "Se"], "cell": [[3.6751, 0.0, 0.0], [-1.83755, 3.18273, 0.0], [0.0, 0.0, 17.151943]], "positions": [[-0.0, 2.12182, 7.0], [0.0, 0.0, 8.450097], [1.83755, 1.06091, 10.151943]]}, "relaxed": {"symbols": ["S", "Zr", "Se"], "cell": [[3.73564, 0.0, 0.0], [-1.86782, 3.235159, 0.0], [0.0, 0.0, 17.006284]], "positions": [[-0.0, 2.156773, 7.0], [-0.0, 0.0, 8.38677], [1.86782, 1.078386, 10.006284]]}}, "second": {"name": "PbBi2Te4", "formula": "PbBi2Te4", "structure_type": "seven planes, like GeBi₂Te₄", "edges_against_the_facing_vacuum_eV": {"r2SCAN": {"valence": -5.625, "conduction": -4.274}, "HSE06": {"valence": -5.757, "conduction": -4.276}, "HSE06_with_spin_orbit_shift": {"valence": -5.534, "conduction": -5.085}}, "edges_in_this_cell's_zone": ["0.12 Å⁻¹ from Γ", "Γ"], "gap_eV": 0.449, "least_direct_gap_eV": 0.602, "vacuum_rise_from_far_to_facing_side_eV": 0.0, "before_relaxing": {"symbols": ["Bi", "Te", "Te", "Pb", "Te", "Bi", "Te"], "cell": [[4.467684, -0.0, 0.0], [-2.233842, 3.869128, 0.0], [0.0, 0.0, 25.323528]], "positions": [[0.0, -0.0, 16.65275], [0.0, 2.579418, 14.619537], [2.233842, 1.289709, 18.323528], [2.233842, 1.289709, 12.661764], [0.0, 0.0, 10.703991], [0.0, 2.579418, 8.670778], [2.233842, 1.289709, 7.0]]}, "relaxed": {"symbols": ["Bi", "Te", "Te", "Pb", "Te", "Bi", "Te"], "cell": [[4.429005, 0.0, 0.0], [-2.214503, 3.835631, 0.0], [0.0, 0.0, 25.330709]], "positions": [[2.214503, 3.835631, 16.651741], [0.0, 2.557087, 14.618971], [2.214503, 1.278544, 18.330709], [2.214503, 1.278544, 12.665354], [4.429005, 0.0, 10.711737], [0.0, 2.557087, 8.678968], [2.214503, 1.278544, 7.0]]}}, "alignment": "type I, with both carriers lowest in PbBi₂Te₄", "barriers_from_first_into_second_eV": {"electron": -0.281, "hole": -0.647}, "stack": {"principal_strains": [[0.0135, 0.0135], [-0.0129, -0.0129]], "spacing_A": 3.462, "rigid_binding_meV_per_A2": 13.15, "rise_of_second_sheet_by_the_dipole_eV": -0.124, "before_relaxing": {"symbols": ["S", "Zr", "Se", "S", "Zr", "Se", "S", "Zr", "Se", "S", "Zr", "Se", "Bi", "Te", "Te", "Pb", "Te", "Bi", "Te", "Bi", "Te", "Te", "Pb", "Te", "Bi", "Te", "Bi", "Te", "Te", "Pb", "Te", "Bi", "Te"], "cell": [[7.571931, 0.0, 0.0], [-3.785966, 6.557484, 0.0], [0.0, 0.0, 31.828993]], "positions": [[-0.0, 2.185828, 10.006284], [0.0, 0.0, 8.619514], [1.892983, 1.092914, 7.0], [-1.892983, 5.464571, 10.006284], [-1.892983, 3.278742, 8.619514], [-0.0, 4.371656, 7.0], [3.785966, 2.185828, 10.006284], [3.785966, 0.0, 8.619514], [5.678948, 1.092914, 7.0], [1.892983, 5.464571, 10.006284], [1.892983, 3.278742, 8.619514], [3.785965, 4.371656, 7.0], [0.309999, 0.17, 15.177252], [1.571988, 2.355828, 17.210022], [-0.951989, 2.355828, 13.498284], [-0.951989, 2.355828, 19.163639], [4.095966, 2.355828, 21.117256], [1.571988, 2.355828, 23.150025], [-0.951989, 2.355828, 24.828993], [0.309999, 4.541656, 15.177252], [5.357954, 0.17, 17.210022], [2.833977, 0.169999, 13.498284], [2.833977, 0.169999, 19.163639], [0.31, 0.17, 21.117256], [5.357954, 0.17, 23.150025], [2.833977, 0.169999, 24.828993], [4.095965, 2.355828, 15.177252], [-2.213978, 4.541656, 17.210022], [2.833976, 4.541656, 13.498284], [2.833976, 4.541656, 19.163639], [0.31, 4.541656, 21.117256], [-2.213978, 4.541656, 23.150025], [2.833976, 4.541656, 24.828993]]}, "relaxed": {"symbols": ["S", "Zr", "Se", "S", "Zr", "Se", "S", "Zr", "Se", "S", "Zr", "Se", "Bi", "Te", "Te", "Pb", "Te", "Bi", "Te", "Bi", "Te", "Te", "Pb", "Te", "Bi", "Te", "Bi", "Te", "Te", "Pb", "Te", "Bi", "Te"], "cell": [[7.571931, 0.0, 0.0], [-3.785966, 6.557484, 0.0], [0.0, 0.0, 31.904753]], "positions": [[0.006927, 2.183975, 9.952391], [3.785991, 6.557121, 8.595099], [1.89733, 1.09288, 7.002101], [-1.900728, 5.458947, 9.966433], [5.677182, 3.278361, 8.598257], [-0.000885, 4.373617, 7.006078], [3.786184, 2.188807, 9.975877], [3.785349, 0.001278, 8.600618], [5.674792, 1.092279, 7.004138], [1.892884, 5.470296, 9.959921], [1.894878, 3.278046, 8.595867], [3.788336, 4.369359, 7.0], [0.312823, 0.166694, 15.130028], [1.563539, 2.356067, 17.187685], [-0.971133, 2.356603, 13.435161], [-0.952521, 2.355486, 19.165273], [4.095788, 2.356386, 21.147508], [1.572539, 2.357272, 23.199405], [-0.952514, 2.355708, 24.904753], [0.311284, 4.544988, 15.128395], [5.362192, 0.164112, 17.18762], [2.840554, 0.1812, 13.419665], [2.834376, 0.170415, 19.166714], [0.309168, 0.170216, 21.144448], [5.357734, 0.171171, 23.199377], [2.833267, 0.170263, 24.903785], [4.09343, 2.354836, 15.14596], [-2.210009, 4.547239, 17.184595], [2.846892, 4.529037, 13.423256], [2.833917, 4.540886, 19.165827], [0.31009, 4.541489, 21.14347], [-2.214665, 4.540742, 23.199372], [2.834478, 4.54151, 24.904749]]}}, "notes_on_the_results": {"warnings": ["One barrier is too near zero for this method to settle the type of alignment."]}, "run_times": ["HSE06 bands of a free sheet in our DFT code, on 12×12 k-points (7 atoms): 84 s on 16 vCPUs (Intel Xeon).", "HSE06 bands of a free sheet with spin–orbit coupling in our DFT code, on 12×12 k-points (7 atoms): 1,118 s on 16 vCPUs (Intel Xeon).", "r²SCAN bands of a free sheet with spin–orbit coupling in our DFT code, on 24×24 k-points (7 atoms): 52 s on 16 vCPUs (Intel Xeon).", "single point in r²SCAN+rVV10, in our DFT code, 3 runs (12 to 33 atoms): 10 to 70 s each on 8 vCPUs (AMD EPYC, Intel Xeon)."]}